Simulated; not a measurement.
{"formula": "CaTiSiO5", "space_group": "C2/c", "property": "relaxed structure and ground state", "method": {"name": "BLYP", "program": "dft", "in_general": "The crystal is relaxed with density functional theory in a plane-wave PAW code, using BLYP, a GGA functional, with spin. DFT starts from a learned potential's guess (PET-MAD or PET-OMat) where that lies near the starting structure, and from the starting structure too where the guess goes far. A few collinear magnetic orders are tried wherever a moment survives, and the relaxation keeps the starting symmetry unless such an order lowers it. All this is at 0 K, for perfectly ordered crystals, without zero-point energy, spin–orbit coupling, a Hubbard U or long-range dispersion forces."}, "values": {"volume_Å3_per_atom": 12.16, "density_g_per_cm3": 3.34, "formation_energy_eV_per_atom": -3.161, "band_gap_eV": 2.88, "least_direct_gap_eV": 2.97, "magnetic_order": "none"}, "structure": {"cell": {"a": 6.741, "b": 8.819, "c": 7.187, "beta": 114.35}, "sites": [["Ca", "4e", 0, 0.3263, 0.25], ["Ti", "4a", 0, 0, 0], ["Si", "4e", 0, 0.6786, 0.25], ["O", "4e", 0, 0.0675, 0.25], ["O", "8f", 0.0949, 0.2152, 0.6142], ["O", "8f", 0.1867, 0.4385, 0.9036]], "relaxed_in": "BLYP", "starting_structure": "a calculated one from the Materials Project", "before_relaxation": {"space_group": "C2/c", "cell": {"a": 6.637, "b": 8.791, "c": 7.118, "beta": 113.81}, "sites": [["Ca", "4e", 0, 0.3293, 0.25], ["Ti", "4a", 0, 0, 0], ["Si", "4e", 0, 0.6809, 0.25], ["O", "4e", 0, 0.0692, 0.25], ["O", "8f", 0.1004, 0.2129, 0.6161], ["O", "8f", 0.1856, 0.4358, 0.9088]]}}, "measured": ["Measured at 298 K, in space group P2_1/c: a = 6.562 Å, b = 8.714 Å, c = 7.068 Å and β = 113.82° (Taylor and Brown, American Mineralogist 61, 435, 1976; COD 9000509). The relaxed volume is 5.3% larger. The relaxed crystal is more symmetric than the measured one: its cell's shape differs by strains of up to 1.0%, and its atoms are displaced by up to 0.10 Å. The measured crystal has twice as many atoms in its primitive cell."], "notes_on_the_results": {"notes": ["Relaxed CaTiSiO₅: space group C2/c, 16 atoms in the primitive cell, 12.16 Å³ per atom, 3.34 g/cm³", "Neighbours: Ca has 7 O at 2.28 to 2.62 Å. Ti has 6 O (2 at 1.89, 2 at 2.01 and 2 at 2.06 Å) [TiO₆ octahedron]. Si has 4 O (2 at 1.65 and 2 at 1.66 Å) [SiO₄ tetrahedron, angles 103 to 112°]. O1 has 2 Ti at 1.89 Å (143° apart) and 1 Ca at 2.28 Å. O2 has 1 Si at 1.66 Å, 1 Ti at 2.06 Å (Si–O–Ti 128°) and 2 Ca at 2.52 and 2.62 Å. O3 has 1 Si at 1.65 Å, 1 Ti at 2.01 Å (Si–O–Ti 144°) and 1 Ca at 2.44 Å. The shortest Ca–Si distance is 3.11 Å, Ti–Si 3.36 Å, Ca–Ti 3.39 Å, Ti–Ti 3.59 Å and Si–Si 3.98 Å.", "Formation energy: −3.161 eV per atom, from fcc Ca (space group Fm-3m), hcp Ti (space group P6_3/mmc), Si (space group Fd-3m) and O₂ molecules.", "Magnetism: no moments survive from a start with parallel spins.", "Band gap (BLYP): 2.88 eV, indirect, from a point near k = (0.41, 0.03, −0.21) to Γ. The least direct gap is 2.97 eV, at a point near k = (0.3, 0, −0.03). Here k is in the reciprocal axes of the conventional cell."]}, "run_times": {"this_calculation": ["The learned potential PET-MAD, first guess at the structure, which DFT may not use (16 atoms): 13 s on 4 vCPUs (AMD EPYC).", "BLYP single point, 2 runs (16 atoms): 36 s (48 k-points, spin-polarised) and 43 s (245 k-points) on 4 vCPUs (Intel Xeon).", "BLYP relaxation (16 atoms, 48 k-points, 7 steps): 44 s on 4 vCPUs (Intel Xeon).", "BLYP single point with band energies, 3 runs (16 atoms, 48 k-points): from 17 s (bands at 17 k-points) to 51 s (bands at 108 k-points) on 4 vCPUs (Intel Xeon), summing to 90 s.", "Together these used 15 vCPU-minutes."]}}